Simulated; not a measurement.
{"formula": "Sc2NbRh5B2", "space_group": "P4/mbm", "property": "Bader charges", "method": {"name": "r²SCAN, with Bader's analysis of the density", "program": "our DFT code", "known_error": "In our tests on over 100 crystals, our DFT code's and VASP's mean charges of an element differed by 0.01 e in the median, and by about 0.3 e at most, in perchlorates, where our DFT code's match a calculation with all the electrons."}, "notes": ["Sites are numbered by element in the order of the structure's list, and are given only where an element's atoms differ by 0.05 e or more.", "A Bader charge is not an oxidation state: in a salt it's usually smaller, and in an alloy it also counts how the atoms share the space.", "Our own script averages the atoms' charges, and gives any maximum of the density on a bond between two like atoms of a non-metal or metalloid to those atoms.", "Electrons between the atoms, as in an electride, count as an atom's unless the density has a maximum there."], "values": {"mean_charges_e": {"Sc": 1.67, "Nb": 1.3, "Rh": -0.85, "B": -0.2}, "charges_of_unlike_sites_e": {"Rh1": -0.61, "Rh2": -0.91}, "mean_basin_volumes_Å3": {"Sc": 9.9, "Nb": 13.1, "Rh": 17.6, "B": 8.1}}, "structure": {"cell": {"a": 9.239, "c": 3.215}, "sites": [["Sc", "4g", 0.1737, 0.6737, 0], ["Nb", "2a", 0, 0, 0], ["Rh", "2c", 0, 0.5, 0.5], ["Rh", "8j", 0.0717, 0.2184, 0.5], ["B", "4g", 0.3793, 0.8793, 0]], "relaxed_in": "r²SCAN", "starting_structure": "a calculated one from the Alexandria database"}, "ground_state": {"method": "r²SCAN", "program": "our DFT code", "energy_above_hull_meV_per_atom": 39, "magnetic_order": "none"}, "run_times": {"this_property": ["Our DFT code, r²SCAN single point with Bader charges (20 atoms, 324 k-points): 31 s on 16 vCPUs (Intel Xeon)."]}}